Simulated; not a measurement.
{"material": "amorphous BeO on Ge", "family": "amorphous insulators on silicon, germanium and other cubic channels", "design": {"channel": "Ge", "host": "Be", "guest": null, "share": 0.5, "nitrogen": 0}, "what": "band alignment of amorphous BeO and Ge(001), as the mean of 10 stacks", "method": "A stack is periodic, with two abrupt interfaces on Ge(001), and has no native oxide, interlayer, hydrogen or fixed charge. The insulator has just enough extra anions to take the electrons of the faces' cut bonds. The insulator was melted and quenched between the faces by the learned potential PET-MAD, with every mass set to 25 u, under restraints that keep the channel whole, its back bonds free of anions, the anions apart and the film unpolarised. Then r²SCAN relaxed it for up to about eight steps at one k-point, with the channel's inner planes held, and lined up the two sides by the potentials at their atoms. The insulator's edges are medians over 6 cells of the glass alone, which PET-MAD quenched and r²SCAN relaxed. They are from PBE0 with 1/ε∞ of exact exchange, in one snapshot of PET-MAD's zero-point and 300 K vibrations. The channel's edges are HSE06's at r²SCAN's lattice, with the valence edge raised as spin–orbit coupling raises r²SCAN's. The code is our DFT code, but for the channel's lattice and spin–orbit shift and the glass's ε∞, which are VASP's. The optical permittivity is from r²SCAN in VASP.", "check_against_measurements": {"summary": "This method failed its check, against internal photoemission from one group on 12 channels and photoemission from seven groups on silicon. Between channels, a change in the insulator's conduction edge over the channel's valence edge was 0.68 eV off (root mean square), where 0.5 was allowed and predicting no change gives 0.70. A change of insulator was 0.69 eV off for electrons, against 0.64, and 0.87 for holes, against 0.92. Without silica, both were about twice as far off as predicting no change. Against internal photoemission, the conduction edges of insulators other than silica lay 0.5 eV too low on silicon, on average, and 0.5 eV too high on germanium. Barriers for holes were 0.7 eV too high on average, and Al₂O₃'s and HfO₂'s on silicon 0.9 to 2.3 eV too high. Nine of the alloy channels weren't compared, SiGe among them. The channel's gap, which the barrier for electrons subtracts, is unchecked, as are the density, the permittivity and the bonds.", "properties": {}}, "caveats": ["The potential feels no long-range field, and it sets where the ions near the interface end up, and so the interface's dipole. Melting eight pairs again in r²SCAN moved their mean barriers by up to 0.7 eV, and the standard errors leave that out.", "A stack has a gap if r²SCAN gives it over 0.3 eV at its one k-point. The others are averaged in, and the mean is unsound if they are the majority.", "By our own rule, a cell is partly crystallised if its cations' strongest Bragg peak is over half a perfect crystal's. Glassy ones have 0.15 to 0.4 of it, and some lie between.", "The hybrid's gaps of these glasses can miss those of real films by about 2 eV either way. Silica's is 9.9 eV against a measured 8.9 (Afanas'ev and Stesmans, 2000)."], "percent_of_stacks_with_a_gap": 100.0, "channel_gap_ev": 0.618, "values": {"electron_barrier_ev": 4.062, "hole_barrier_ev": 3.655, "insulator_gap_ev": 8.335, "density_g_cm3": 2.383, "optical_permittivity": 2.65}, "standard_errors_of_sampling": {"electron_barrier_ev": 0.14, "hole_barrier_ev": 0.128, "insulator_gap_ev": 0.094, "density_g_cm3": 0.022, "optical_permittivity": 0.014}, "standard_deviation_between_stacks_ev": 0.385, "with_the_glass_edges_from": {"r2scan": {"electron_barrier_ev": 3.229, "hole_barrier_ev": 1.649}, "hse06": {"electron_barrier_ev": 3.505, "hole_barrier_ev": 2.526}, "dielectric_dependent_pbe0_at_rest": {"electron_barrier_ev": 4.233, "hole_barrier_ev": 3.81}}, "partly_crystallised_but_counted_with_the_rest": {"stacks": "0 of 10", "cells_of_the_glass": "0 of 6"}, "definitions": "The barrier for holes is the channel's valence edge less the insulator's, and that for electrons is the insulator's conduction edge less the channel's. By our own rule, the glass's valence edge passes over one filled level for every 20 anions, which in oxides usually puts it 0.2 to 0.7 eV under the highest, and with nitrogen can put it further. Its conduction edge passes over up to as many empty levels that are spread over fewer than ten atoms.", "run_times": ["r²SCAN and HSE06 on the channel's crystal in our DFT code (8 atoms): 44 s on 16 vCPUs (Intel Xeon).", "melt, quench and vibrations of the glass with PET-MAD, 6 runs (152 atoms): 3,662 to 5,825 s each on 4 vCPUs (AMD EPYC).", "r²SCAN relaxation of the glass in our DFT code, 6 runs (152 atoms): 61 to 230 s each on 16 vCPUs (AMD EPYC, Intel Xeon).", "levels of the glass in our DFT code, once with HSE06 and twice with dielectric-dependent PBE0, 6 runs (152 atoms): 126 to 235 s each on 16 vCPUs (AMD EPYC, Intel Xeon).", "melt and quench of the insulator on the channel with PET-MAD, 10 runs (290 atoms): 648 to 2,577 s each on 16 vCPUs (AMD EPYC, Intel Xeon).", "r²SCAN relaxation of the stack in our DFT code, 10 runs (290 atoms): 181 to 638 s each on 16 vCPUs (AMD EPYC, Intel Xeon)."]}